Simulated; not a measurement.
{"formula": "C12H19Ga", "space_group": "P-1", "property": "relaxed structure and formation energy", "method": {"name": "r²SCAN+rVV10", "program": "dft", "known_error": "On molecular and organic crystals with hydrogen in our tests, none with a Hubbard U, it put 14 formation energies 0.1 eV per atom below their measured enthalpies, and made volumes 5% too small, on average. Its competing phases and elements may have used any of our builds. Put on one zero, their energies agreed within 0.13 meV per atom in nine of ten, but about one magnetic run in fifty ended in another state."}, "notes": ["A learned potential took the relaxation's first steps, and DFT finished it. No distortion of lower symmetry was looked for, except any that an order of spins or orbitals brings, so the crystal may be unstable against one.", "The hull is built from a list of measured and predicted phases of these elements, in the same method. Most of those were relaxed by a learned potential and then loosely by DFT, which in a few left the potential's cell as it was.", "The formation energy leaves out zero-point energy, which matters with so much hydrogen.", "The cohesive energy is relative to free atoms, and not to free molecules.", "An organic compound can lie far above the hull and still keep, since its bonds change only over high barriers.", "The groups are judged by their atoms' distances, and leave out bonds to metals.", "A label such as C1 counts that element's sites, in the structure's order.", "Our list of phases has no other structure of this formula, so none was compared.", "In a crystal of molecules, the gap in r²SCAN+rVV10 was typically 35 to 45% narrower than by G₀W₀ in our tests."], "values": {"formation_energy_eV_per_atom": -0.09, "energy_above_hull_meV_per_atom": 102, "cohesive_energy_eV_per_atom": 4.46, "band_gap_eV": 3.95, "gap_is_direct": false, "least_direct_gap_eV": 3.96, "density_g_per_cm3": 1.4, "volume_Å3_per_atom": 8.66, "magnetic_order": "none", "covalent_groups_of_non_metals_per_formula_unit": {"C10H13": 1, "CH3": 2}, "dimensions_of_bonding": 0, "is_polar": false, "nearest_neighbours_Å": {"C–H": 1.08, "C–C": 1.39, "Ga–C": 1.96}, "neighbours": {"Ga": "3 C (2 at 1.96 and 1 at 1.97 Å) [GaC₃ trigonal plane]", "C1, C3, C7 and C10": "1 H at 1.08 to 1.09 Å and 2 C at 1.39 to 1.40 Å (C–C–C 121 to 122°)", "C2": "2 C at 1.40 Å (116° apart) and 1 Ga at 1.97 Å", "C4 and C11": "3 H at 1.09 Å and 1 Ga at 1.96 Å", "C5, C8 and C12": "3 H at 1.09 Å and 1 C at 1.53 to 1.54 Å", "C6": "3 C (2 at 1.40 and 1 at 1.53 Å)", "C9": "4 C (2 at 1.53 and 2 at 1.54 Å)", "H1, H2, H3, H4, H5, H6, H7, H8, H9, H10, H11, H12, H13, H14, H15, H16, H17, H18 and H19": "1 C at 1.08 to 1.09 Å"}, "lowest_mixture_of_other_formulas": [{"formula": "CH4", "space_group": "I-43m", "share_of_atoms": 0.742, "formation_energy_eV_per_atom": -0.258, "structure_is_from": "the Materials Project"}, {"formula": "C", "share_of_atoms": 0.227}, {"formula": "Ga", "share_of_atoms": 0.031}], "energy_above_that_mixture_meV_per_atom": 102}, "structure": {"cell": {"a": 6.508, "b": 6.883, "c": 12.491, "alpha": 87.48, "beta": 89.37, "gamma": 82.44}, "sites": [["Ga", "2i", 0.0819, 0.2541, 0.3933], ["C", "2i", 0.0015, 0.8619, 0.2719], ["C", "2i", 0.0299, 0.747, 0.4593], ["C", "2i", 0.0781, 0.143, 0.6243], ["C", "2i", 0.1125, 0.6465, 0.7209], ["C", "2i", 0.1423, 0.6441, 0.0637], ["C", "2i", 0.1936, 0.7577, 0.246], ["C", "2i", 0.2206, 0.6413, 0.4325], ["C", "2i", 0.252, 0.9754, 0.0844], ["C", "2i", 0.2732, 0.7633, 0.1307], ["C", "2i", 0.3015, 0.6461, 0.3285], ["C", "2i", 0.3742, 0.1471, 0.377], ["C", "2i", 0.5005, 0.6751, 0.1218], ["H", "2i", 0.0226, 0.3008, 0.9312], ["H", "2i", 0.0495, 0.6808, 0.8001], ["H", "2i", 0.0892, 0.0516, 0.79], ["H", "2i", 0.092, 0.046, 0.0849], ["H", "2i", 0.149, 0.4873, 0.7183], ["H", "2i", 0.1623, 0.4903, 0.092], ["H", "2i", 0.1898, 0.6505, 0.9795], ["H", "2i", 0.2289, 0.0602, 0.6087], ["H", "2i", 0.2566, 0.7105, 0.7099], ["H", "2i", 0.3114, 0.5542, 0.4946], ["H", "2i", 0.3062, 0.9766, 0.0012], ["H", "2i", 0.3451, 0.0642, 0.1296], ["H", "2i", 0.3929, -0.011, 0.395], ["H", "2i", 0.4303, 0.1721, 0.2955], ["H", "2i", 0.3998, 0.2489, 0.8291], ["H", "2i", 0.4513, 0.5629, 0.3128], ["H", "2i", 0.4714, 0.212, 0.4326], ["H", "2i", 0.4481, 0.3125, 0.9614], ["H", "2i", 0.4753, 0.4803, 0.8533]], "relaxed_in": "r²SCAN+rVV10", "before_relaxation": {"source": "a measured one from the Crystallography Open Database", "space_group": "P-1", "cell": {"a": 6.628, "b": 7.069, "c": 12.689, "alpha": 87.74, "beta": 89.45, "gamma": 82.61}, "sites": [["Ga", "2i", 0.0793, 0.2532, 0.3959], ["C", "2i", 0.0011, 0.8548, 0.2727], ["C", "2i", 0.0307, 0.7477, 0.4584], ["C", "2i", 0.0775, 0.1493, 0.625], ["C", "2i", 0.1112, 0.6499, 0.7172], ["C", "2i", 0.1423, 0.6509, 0.0652], ["C", "2i", 0.1925, 0.7566, 0.2476], ["C", "2i", 0.2205, 0.6484, 0.4323], ["C", "2i", 0.2557, 0.9712, 0.0906], ["C", "2i", 0.2724, 0.7631, 0.1339], ["C", "2i", 0.3003, 0.652, 0.3298], ["C", "2i", 0.3672, 0.1528, 0.3779], ["C", "2i", 0.4954, 0.6749, 0.1253], ["H", "2i", 0.001, 0.2949, 0.9296], ["H", "2i", 0.0503, 0.6843, 0.7856], ["H", "2i", 0.0767, 0.0741, 0.7814], ["H", "2i", 0.1132, 0.029, 0.0929], ["H", "2i", 0.1403, 0.5107, 0.7146], ["H", "2i", 0.1579, 0.5167, 0.0898], ["H", "2i", 0.1873, 0.6596, 0.9915], ["H", "2i", 0.2074, 0.0808, 0.6112], ["H", "2i", 0.2379, 0.7065, 0.7078], ["H", "2i", 0.2977, 0.5759, 0.4861], ["H", "2i", 0.3051, 0.9735, 0.0176], ["H", "2i", 0.3381, 0.0435, 0.1339], ["H", "2i", 0.3835, 0.0132, 0.385], ["H", "2i", 0.4138, 0.192, 0.3078], ["H", "2i", 0.4212, 0.2607, 0.8277], ["H", "2i", 0.4295, 0.5825, 0.3158], ["H", "2i", 0.4481, 0.2033, 0.432], ["H", "2i", 0.4573, 0.3098, 0.9476], ["H", "2i", 0.4926, 0.4613, 0.8543]]}}, "measured": ["Measured at 100 K: a = 6.628 Å, b = 7.069 Å, c = 12.689 Å, α = 87.74°, β = 89.45° and γ = 82.61° (Jutzi et al., Organometallics, 2008; COD 4070824). The relaxed volume is 5.9% smaller. In the measured cell, the relaxed fractional coordinates put every atom but H within 0.09 Å of its measured place, and every H within 0.24 Å. A measured place of H is often rough, above all where it was found with X-rays, which hardly see H and put it too near the atom that it is bonded to."], "notes_on_the_results": {"notes": ["Its volume ends 6% smaller than in the measured structure from which it began. The calculation leaves out thermal and zero-point expansion.", "The strongest bonds, judged by their lengths, form separate GaC₁₂H₁₉ groups, and the shortest contact between those is H–H at 2.29 Å. Between atoms other than H it is Ga–C at 2.99 Å.", "The formation energy is relative to α-Ga, graphite and H₂ molecules.", "No moments survive from a start with parallel spins.", "The band gap is indirect, from a point near k = (0.03, −0.17, 0.42) to the zone-boundary point k = (0, 0, 0.5). At their nearest, the two edges' k-points lie 0.16 Å⁻¹ apart. The least direct gap lies at the zone-boundary point k = (0, 0, 0.5). Here k is in the reciprocal axes of the conventional cell."]}, "run_times": {"relaxation_and_ground_state": ["The learned potential PET-MAD, first guess at the structure, which DFT may not use (64 atoms): 44 s on 4 vCPUs (AMD EPYC).", "r²SCAN+rVV10 single point (64 atoms, 16 k-points, spin-polarised): 16 s on 16 vCPUs (AMD EPYC).", "r²SCAN+rVV10 relaxation, 2 runs (64 atoms): 25 s (80 k-points, 2 steps) and 26 s (16 k-points, 12 steps) on 16 vCPUs (AMD EPYC).", "r²SCAN+rVV10 single point with band energies, 2 runs (64 atoms, 18 k-points): 11 s (bands at 30 k-points) and 21 s (bands at 88 k-points) on 16 vCPUs (AMD EPYC).", "Together these used 29 vCPU-minutes."]}}